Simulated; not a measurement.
{"formula": "ZnSnTeO6", "space_group": "P-31c", "property": "spin–orbit splittings at the band edges", "method": {"name": "r²SCAN with spin–orbit coupling", "program": "dft", "known_error": "In our tests on 11 semiconductors with no atom heavier than tellurium, r²SCAN's split-off energies were typically 5% under the measured ones (in Carrier and Wei, arXiv:cond-mat/0403409), while its gaps are usually too narrow, and its spin splittings have had only one test against measurement (Sakano et al., arXiv:1205.3005)."}, "notes": ["The bands, and so the gap, were made self-consistent with spin–orbit coupling, with no atom moved.", "The crystal has an inversion, which with time reversal keeps every level twofold, so no band's spins are split.", "The remaining notes are on the crystal's structure and ground state.", "The gap of an oxide of Zn, Cd, In or tetravalent Sn in r²SCAN is often half the real one."], "structure": {"cell": {"a": 5.11, "c": 8.881}, "sites": [["Zn", "2c", "1/3", "2/3", 0.25], ["Sn", "2b", 0, 0, 0], ["Te", "2d", "2/3", "1/3", 0.25], ["O", "12i", 0.0218, 0.3519, 0.6291]], "relaxed_in": "r²SCAN", "starting_structure": "a calculated one from the Alexandria database"}, "values": {"r²SCAN_gap_without_the_coupling_eV": 1.36, "r²SCAN_gap_with_the_coupling_eV": 1.36, "valence_top_at": "Γ", "conduction_bottom_at": "Γ", "valence_spin_splitting_meV": 0, "valence_spin_splitting_coefficient_α_eV_Å": 0, "conduction_spin_splitting_meV": 0, "conduction_spin_splitting_coefficient_α_eV_Å": 0}, "ground_state": {"method": "r²SCAN", "program": "dft", "energy_above_hull_meV_per_atom": 47, "magnetic_order": "none"}, "notes_on_the_results": {"notes": ["Without the coupling, neither edge is a threefold level that lies clear of the other bands, so no split-off energy is given.", "The remaining notes are on the crystal's structure and ground state.", "The crystal lies 47 meV per atom above another structure of this formula, one built by analogy with a form of MnSnTeO₆, in space group P321."]}, "run_times": {"this_property": ["r²SCAN+SOC single point with band energies (18 atoms, 48 k-points, with a search for the band edges over many further k-points): 10 s on 16 vCPUs (AMD EPYC)."]}}